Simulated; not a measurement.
{"formula": "NaTl(SeO4)2", "space_group": "C2/m", "property": "refractive index and optical absorption", "method": {"name": "r²SCAN by independent particles, moved to HSE06's gap, without excitons, local fields, phonons or spin–orbit coupling", "program": "dft", "known_error": "In our tests on 54 crystals with direct gaps over 1.2 eV, it missed the refractive index measured below the gap by 3% on average, while Abbe numbers were about a quarter too high, and absorption near the edge was often only half the measured."}, "notes": ["If p, d or f levels of Tl form a band edge, spin–orbit coupling mixes them, which can brighten a weak or forbidden transition, though not one that parity forbids, and can shrink the spread between polarisations.", "The onsets share the error of HSE06's gap. In our tests on 150 semiconductors to which it gave 1 to 4 eV, HSE06 missed the measured gap by 0.3 eV on average, and was up to about 1 eV too narrow in ionic ones.", "The remaining notes are on the crystal's structure and ground state.", "The gap in r²SCAN is typically 20 to 30% too narrow, by our tests."], "values": {"refractive_index_at_long_wavelengths": 1.8, "electronic_permittivity": 3.23, "refractive_index_at_589_nm": 1.84, "refractive_index_at_589_nm_by_polarisation": {"at 26° from a": 1.82, "along b": 1.83, "at 25° from c": 1.87}, "birefringence_at_long_wavelengths": 0.043, "birefringence_at_589_nm": 0.047, "abbe_number": 26, "onset_of_direct_absorption_at_1_per_μm_eV": 4.16, "onset_above_band_gap_eV": 0.87, "onset_of_direct_absorption_at_10_per_μm_eV": 4.69, "direct_absorption_at_589_nm_per_μm": 0, "efficiency_of_an_ideal_solar_cell_0.5_μm_thick_by_direct_absorption_percent": 0.3}, "structure": {"cell": {"a": 8.457, "b": 5.654, "c": 7.384, "beta": 91.17}, "sites": [["Na", "2a", 0, 0, 0], ["Tl", "2c", 0, 0, 0.5], ["Se", "4i", 0.3634, 0, 0.7359], ["O", "4i", 0.2614, 0, 0.5412], ["O", "4i", 0.2637, 0, 0.9183], ["O", "8j", 0.0205, 0.2613, 0.2677]], "relaxed_in": "r²SCAN", "starting_structure": "a guess, made by putting other elements into another crystal's structure, and relaxing or resizing it with learned potentials"}, "ground_state": {"method": "r²SCAN", "program": "dft", "energy_above_hull_meV_per_atom": 0, "magnetic_order": "none"}, "notes_on_the_results": {"notes": ["Every transition is moved up by 1.14 eV, which makes the least direct gap 3.43 eV, as in HSE06. The band gap in HSE06 is 3.30 eV, and without phonons nothing is absorbed between the two.", "The transition across r²SCAN's least direct gap, at Γ, is weak: its Kane energy 2|p|²/m is 0.07 eV, as a mean over polarisations. The first transition at that point whose mean Kane energy is 1 eV or more lies 1.08 eV higher.", "Direct absorption that is under 1 per μm, but can still matter in a thick piece, begins at the least direct gap of 3.43 eV.", "Some polarisation reaches 1 per μm at 4.07 eV, and at 4.30 eV all of them do, a spread of 0.23 eV. The first polarisation lies along b and the last at 11° from c, 90° apart.", "Up to 10 eV, the mean ε₂, smoothed by 0.1 eV, has peaks of 3.0 at 5.3 eV and 2.7 at 8.0 eV."]}, "run_times": {"this_property": ["HSE06 single point with band energies (12 atoms, 63 k-points, bands at 6 k-points): 14 s on 16 vCPUs (AMD EPYC).", "r²SCAN single point with independent-particle optics (12 atoms, 96 k-points, 48-point k-mesh for the optics, 89 bands, k·p interpolation between the k-points): 51 s on 4 vCPUs (Intel Xeon).", "r²SCAN single point with independent-particle optics (12 atoms, 96 k-points, 1 k-point for the optics, 18 empty bands): 24 s on 4 vCPUs (Intel Xeon).", "Together these used 8.7 vCPU-minutes."]}}